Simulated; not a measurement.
{"formula": "Mg2Ru5GaB2", "space_group": "Pmc2_1", "property": "magnetic ground state among collinear orders", "method": {"name": "r²SCAN", "program": "dft", "known_error": "On metals with no moment on V to Ni or in an f shell in our tests, it told rightly whether a magnet has a net moment or is an antiferromagnet in 4 of 7, gave moments to 7 of 18 that have no magnetic order, and made weak magnets' moments several times too large. Its competing phases and elements may have used any of our builds. Put on one zero, their energies agreed within 0.13 meV per atom in nine of ten, but about one magnetic run in fifty ended in another state."}, "notes": ["The moments are spins alone, and a site's is that within a sphere whose radius is about 0.4 of its atom's shortest bond.", "A label such as Ru3 counts that element's sites, in the structure's order."], "caution": "Some of these results are doubtful; see the notes after them.", "values": {"magnetic_order": "antiferromagnetic", "kind_of_order_is_decided_in_this_method": false, "net_moment_μB_per_formula_unit": 0.0, "site_moments_μB": {"Ru3": [0.22, -0.22], "Ru1": [0.39, -0.39], "Ru5": [0.37, -0.37], "Ru2": [0.35, -0.35], "Ru4": [0.25, -0.25]}, "list_of_orders": [{"order": "parallel spins (0.4 μB on Ru)", "energy_meV_per_magnetic_atom": 0}, {"order": "parallel spins (0.2 to 0.5 μB on only 9/10 of the Ru)", "energy_meV_per_magnetic_atom": 0.5}, {"order": "spins opposed in none of the Ru–Ru pairs at 2.87 Å, all at 2.93 Å and none at 2.98 Å (0.3 μB on only 4/5 of the Ru)", "energy_meV_per_magnetic_atom": 0.6}, {"order": "parallel spins (0.2 to 0.5 μB on only 4/5 of the Ru)", "energy_meV_per_magnetic_atom": 0.7}]}, "structure": {"cell": {"a": 2.926, "b": 9.413, "c": 9.297}, "sites": [["Mg", "2a", 0, 0.083, 0], ["Mg", "2a", 0, 0.4167, 0.3733], ["Ru", "2b", 0.5, 0.0194, 0.7492], ["Ru", "2b", 0.5, 0.1779, 0.4927], ["Ru", "2b", 0.5, 0.246, 0.1925], ["Ru", "2b", 0.5, 0.3361, 0.9196], ["Ru", "2b", 0.5, 0.4545, 0.6323], ["Ga", "2a", 0, 0.2427, 0.7139], ["B", "2a", 0, 0.1323, 0.3339], ["B", "2a", 0, 0.3867, 0.0841]], "relaxed_in": "r²SCAN", "starting_structure": "a calculated one from the Alexandria database"}, "ground_state": {"method": "r²SCAN", "program": "dft", "energy_above_hull_meV_per_atom": 54}, "notes_on_the_results": {"notes": ["By their coarse meshes of k-points, the list's energies can be several meV off.", "The crystal's relaxation began in space group P4/mbm with 20 atoms in the primitive cell, and didn't keep that symmetry.", "The magnetic order is undecided, since the lowest states are too close to rank with confidence. One of them has a net moment of 2.3 μB per formula unit, and the values are for another. Spins are parallel out to 2.81 Å, and opposed in all of the Ru2–Ru3 pairs at 2.86 Å and in none of the Ru3–Ru5 pairs at 2.87 Å. DFT often gives a metal weak moments that the real one lacks, so this one's may not be real.", "This is the lowest state found from 78 collinear starts. The list's distances and energies, per Ru, are from rougher runs with fewer k-points, on the structure relaxed from parallel spins. The order that ends lowest has 1/4 at 2.75 Å, half at 2.87 Å, none at 2.93 Å and half at 2.98 Å opposed. With the two compared states relaxed and with the full k-points, this state lies 3.5 meV per Ru below parallel spins. The list leaves out further states, from +1.3 up.", "The ground state leaves out spin–orbit coupling, which is strong on Ru, and can change or remove the moments, and with them the order and any gap."]}}